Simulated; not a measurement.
{"material": "amorphous Sc₀.₉Si₀.₁O₁.₅₅ on Si₃Ge", "family": "amorphous insulators on silicon, germanium and other cubic channels", "design": {"channel": "Si3Ge", "host": "Sc", "guest": "Si", "share": 0.1, "nitrogen": 0}, "what": "one cell of amorphous Sc₀.₉Si₀.₁O₁.₅₅", "formula": "Sc38O65Si4", "method": "Quenched from the melt with the learned potential PET-MAD, which also gave the vibrations, and relaxed with its cell in r²SCAN (our DFT code). The gap with vibrations is from one snapshot, so its difference from the gap at rest is noisy. A gap is at Γ. It passes over one filled level for every 20 anions, and up to as many empty ones that are spread over fewer than ten atoms. Our DFT code is version 0.2.0, and VASP is version 6.6.1, in our patched build r10. PET-MAD gives forces in two ways, as the gradient of its energy and by a quicker direct prediction, which needn't agree with it. This cell was quenched with the gradient, and the glasses in the method's own check against measurements with the direct forces. The optical permittivity is from r²SCAN in VASP.", "check_against_measurements": {"summary": "This method failed its check, against internal photoemission from one group on 12 channels and photoemission from seven groups on silicon. Between channels, a change in the insulator's conduction edge over the channel's valence edge was 0.68 eV off (root mean square), where 0.5 was allowed and predicting no change gives 0.70. A change of insulator was 0.69 eV off for electrons, against 0.64, and 0.87 for holes, against 0.92. Without silica, both were about twice as far off as predicting no change. Against internal photoemission, the conduction edges of insulators other than silica lay 0.5 eV too low on silicon, on average, and 0.5 eV too high on germanium. Barriers for holes were 0.7 eV too high on average, and Al₂O₃'s and HfO₂'s on silicon 0.9 to 2.3 eV too high. Nine of the alloy channels weren't compared, SiGe among them. The channel's gap, which the barrier for electrons subtracts, is unchecked, as are the density, the permittivity and the bonds.", "properties": {}}, "caveats": ["By our own rule, a cell is partly crystallised if its cations' strongest Bragg peak is over half a perfect crystal's. Glassy ones have 0.15 to 0.4 of it, and some lie between.", "The hybrid's gaps of these glasses can miss those of real films by about 2 eV either way. Silica's is 9.9 eV against a measured 8.9 (Afanas'ev and Stesmans, 2000)."], "quench_ps": 13.8, "partly_crystallised": false, "density_g_cm3": 3.488, "optical_permittivity_zz": 3.907, "gap_ev": {"r2scan": 4.387, "hse06": 5.484, "dielectric_dependent_pbe0": 6.292, "dielectric_dependent_pbe0_with_vibrations": 5.95}, "cations": {"Sc": {"anions_around": 5.789, "median_bond_angstrom": 2.106}, "Si": {"anions_around": 4.0, "median_bond_angstrom": 1.634}}, "largest_force_left_ev_angstrom": 0.031, "structure_from_learned_potential": {"lattice_angstrom": [[11.069, 0.0, 0.0], [0.0, 11.069, 0.0], [0.0, 0.0, 11.069]], "sites_fractional": [["Sc", 0.0689, 0.2759, 0.8035], ["Sc", 0.0021, 0.7943, 0.9188], ["Sc", 0.3691, 0.0503, 0.2365], ["Si", 0.2277, 0.6495, 0.4785], ["O", 0.3819, 0.7364, 0.7486], ["Sc", 0.0448, 0.5467, 0.7834], ["Si", 0.731, 0.3418, 0.1938], ["Sc", 0.8475, 0.524, 0.4054], ["O", 0.4138, 0.8832, 0.2792], ["O", 0.2285, 0.2525, 0.5276], ["O", 0.2796, 0.8944, 0.8755], ["Sc", 0.4282, 0.9168, 0.4765], ["O", 0.226, 0.7723, 0.1093], ["Sc", 0.2928, 0.7279, 0.9471], ["O", 0.0605, 0.9726, 0.951], ["O", 0.2278, 0.4321, 0.2379], ["O", 0.9188, 0.1647, 0.8769], ["O", 0.7993, 0.4667, 0.2343], ["O", 0.2993, 0.5282, 0.5156], ["Sc", 0.9628, 0.0218, 0.3671], ["O", 0.0163, 0.9632, 0.5476], ["Sc", 0.3273, 0.7352, 0.2551], ["O", 0.7766, 0.8343, 0.5831], ["O", 0.3884, 0.571, 0.9362], ["O", 0.9406, 0.6206, 0.9307], ["Sc", 0.9497, 0.7791, 0.587], ["Sc", 0.7288, 0.7888, 0.4043], ["Sc", 0.971, 0.0306, 0.744], ["O", 0.3017, 0.9407, 0.6244], ["Sc", 0.9945, 0.3143, 0.5204], ["Sc", 0.7023, 0.8672, 0.7576], ["O", 0.9451, 0.2167, 0.6635], ["O", 0.1336, 0.2179, 0.9731], ["O", 0.0248, 0.8514, 0.7446], ["O", 0.5627, 0.7891, 0.4601], ["O", 0.2616, 0.3934, 0.8183], ["Sc", 0.2216, 0.0653, 0.9098], ["O", 0.7748, 0.9803, 0.3821], ["O", 0.8088, 0.391, 0.5117], ["Sc", 0.0248, 0.7302, 0.2645], ["Sc", 0.7899, 0.2308, 0.7592], ["O", 0.724, 0.5519, 0.014], ["O", 0.909, 0.6248, 0.691], ["O", 0.353, 0.3577, 0.0464], ["Sc", 0.5016, 0.6196, 0.451], ["Sc", 0.0969, 0.9508, 0.1304], ["O", 0.0878, 0.4105, 0.6608], ["Sc", 0.659, 0.0713, 0.2628], ["O", 0.8193, 0.8213, 0.8927], ["O", 0.1533, 0.6826, 0.8504], ["Sc", 0.1716, 0.0753, 0.545], ["O", 0.5754, 0.9127, 0.8908], ["O", 0.1454, 0.1078, 0.743], ["O", 0.4939, 0.3956, 0.8507], ["O", 0.3074, 0.0536, 0.4185], ["Sc", 0.2154, 0.2633, 0.1304], ["Sc", 0.6195, 0.3764, 0.5373], ["O", 0.3422, 0.7407, 0.4558], ["O", 0.2437, 0.067, 0.1094], ["O", 0.7321, 0.2322, 0.2848], ["O", 0.0347, 0.1672, 0.4295], ["Si", 0.0835, 0.449, 0.2487], ["Si", 0.3631, 0.4263, 0.9186], ["Sc", 0.4947, 0.601, 0.7617], ["O", 0.9969, 0.4092, 0.8996], ["Sc", 0.4204, 0.4067, 0.2351], ["Sc", 0.6488, 0.5924, 0.1955], ["O", 0.6776, 0.5969, 0.3856], ["O", 0.3504, 0.2373, 0.2653], ["O", 0.7851, 0.0342, 0.7169], ["O", 0.4383, 0.2993, 0.6133], ["O", 0.9813, 0.0783, 0.1838], ["Sc", 0.6866, 0.0412, 0.5531], ["O", 0.0239, 0.5641, 0.1756], ["Sc", 0.2062, 0.8112, 0.7094], ["Sc", 0.4324, 0.9296, 0.7734], ["O", 0.5546, 0.9592, 0.6416], ["Sc", 0.5874, 0.0636, 0.9853], ["O", 0.733, 0.0193, 0.0921], ["Sc", 0.9159, 0.4853, 0.0459], ["O", 0.8012, 0.3132, 0.0648], ["O", 0.1733, 0.6515, 0.3427], ["O", 0.547, 0.5307, 0.6031], ["O", 0.5181, 0.0909, 0.1461], ["Sc", 0.5071, 0.2243, 0.7589], ["O", 0.6441, 0.2075, 0.8873], ["O", 0.0366, 0.3369, 0.159], ["Sc", 0.9551, 0.1921, 0.0498], ["O", 0.5962, 0.3918, 0.1501], ["O", 0.4614, 0.5985, 0.252], ["O", 0.0207, 0.4449, 0.3819], ["O", 0.9073, 0.7065, 0.4066], ["Sc", 0.6551, 0.3859, 0.9524], ["O", 0.1343, 0.6973, 0.5801], ["O", 0.6539, 0.2153, 0.63], ["Sc", 0.3964, 0.2183, 0.4449], ["O", 0.5048, 0.3772, 0.3946], ["O", 0.9571, 0.8138, 0.1088], ["Sc", 0.2718, 0.3893, 0.6266], ["O", 0.7478, 0.4178, 0.8046], ["O", 0.64, 0.6908, 0.7811], ["O", 0.4116, 0.1022, 0.8508], ["Sc", 0.783, 0.8519, 0.0702], ["O", 0.0821, 0.8947, 0.3058], ["O", 0.5446, 0.0794, 0.4186], ["Sc", 0.7864, 0.6022, 0.829], ["O", 0.706, 0.7609, 0.2056]]}, "structure_after_r2scan": {"lattice_angstrom": [[11.154, -0.025, 0.115], [-0.025, 11.237, -0.095], [0.115, -0.095, 10.868]], "sites_fractional": [["Sc", 0.0592, 0.2714, 0.801], ["Sc", 0.0005, 0.7929, 0.9146], ["Sc", 0.3654, 0.0499, 0.2321], ["Si", 0.2321, 0.6465, 0.475], ["O", 0.3847, 0.7386, 0.7527], ["Sc", 0.051, 0.5436, 0.784], ["Si", 0.7309, 0.3421, 0.1961], ["Sc", 0.8475, 0.5266, 0.4101], ["O", 0.4128, 0.8848, 0.2754], ["O", 0.2365, 0.2476, 0.5308], ["O", 0.2766, 0.8959, 0.876], ["Sc", 0.4284, 0.9167, 0.4734], ["O", 0.2241, 0.7744, 0.1141], ["Sc", 0.291, 0.732, 0.9467], ["O", 0.0581, 0.9715, 0.9484], ["O", 0.2258, 0.4286, 0.2405], ["O", 0.9157, 0.1645, 0.8784], ["O", 0.7995, 0.4659, 0.2363], ["O", 0.3008, 0.5262, 0.5088], ["Sc", 0.9593, 0.0234, 0.3719], ["O", 0.0107, 0.9678, 0.549], ["Sc", 0.3341, 0.734, 0.2525], ["O", 0.7817, 0.8205, 0.5871], ["O", 0.3922, 0.5801, 0.9472], ["O", 0.9366, 0.6201, 0.9259], ["Sc", 0.9537, 0.7718, 0.5843], ["Sc", 0.7324, 0.7882, 0.4054], ["Sc", 0.9667, 0.0249, 0.7398], ["O", 0.3024, 0.9386, 0.6226], ["Sc", 0.9876, 0.3155, 0.5192], ["Sc", 0.7009, 0.8628, 0.7576], ["O", 0.9377, 0.2168, 0.6614], ["O", 0.1321, 0.2189, 0.9699], ["O", 0.0288, 0.8499, 0.7397], ["O", 0.5641, 0.7917, 0.4534], ["O", 0.2664, 0.4181, 0.8167], ["Sc", 0.2163, 0.066, 0.9045], ["O", 0.7713, 0.9815, 0.387], ["O", 0.8043, 0.3924, 0.5119], ["Sc", 0.0339, 0.7298, 0.2592], ["Sc", 0.7852, 0.2247, 0.7615], ["O", 0.7252, 0.548, 0.0134], ["O", 0.9163, 0.6162, 0.6835], ["O", 0.352, 0.3623, 0.0452], ["Sc", 0.5043, 0.6237, 0.4523], ["Sc", 0.0942, 0.9526, 0.1298], ["O", 0.0885, 0.4028, 0.6597], ["Sc", 0.6583, 0.0732, 0.2664], ["O", 0.822, 0.8307, 0.8917], ["O", 0.1525, 0.6848, 0.8508], ["Sc", 0.1706, 0.0778, 0.542], ["O", 0.5711, 0.9158, 0.8901], ["O", 0.1373, 0.1068, 0.7383], ["O", 0.4961, 0.4037, 0.8534], ["O", 0.3093, 0.053, 0.4163], ["Sc", 0.2161, 0.2645, 0.1296], ["Sc", 0.6159, 0.3777, 0.5414], ["O", 0.3455, 0.7387, 0.4557], ["O", 0.2397, 0.069, 0.1066], ["O", 0.7308, 0.2333, 0.2862], ["O", 0.0379, 0.1688, 0.4298], ["Si", 0.0826, 0.4475, 0.2487], ["Si", 0.3656, 0.4383, 0.9218], ["Sc", 0.4966, 0.6055, 0.7679], ["O", 0.999, 0.4103, 0.9007], ["Sc", 0.4203, 0.4052, 0.2383], ["Sc", 0.6517, 0.591, 0.1963], ["O", 0.6799, 0.599, 0.3886], ["O", 0.3511, 0.2366, 0.2632], ["O", 0.7803, 0.0327, 0.7162], ["O", 0.4399, 0.3044, 0.6159], ["O", 0.9761, 0.0761, 0.1849], ["Sc", 0.6793, 0.0459, 0.5555], ["O", 0.0263, 0.5599, 0.1737], ["Sc", 0.2095, 0.8102, 0.7075], ["Sc", 0.4306, 0.9325, 0.7736], ["O", 0.5547, 0.9518, 0.6383], ["Sc", 0.5962, 0.062, 0.9883], ["O", 0.7336, 0.0169, 0.0962], ["Sc", 0.9131, 0.4865, 0.0453], ["O", 0.8019, 0.3133, 0.0638], ["O", 0.1793, 0.6528, 0.3379], ["O", 0.5444, 0.5335, 0.6054], ["O", 0.5197, 0.0904, 0.1486], ["Sc", 0.5021, 0.2292, 0.7639], ["O", 0.6373, 0.2096, 0.8916], ["O", 0.0368, 0.3332, 0.1625], ["Sc", 0.9547, 0.1928, 0.0542], ["O", 0.5978, 0.3902, 0.1523], ["O", 0.4653, 0.5962, 0.2543], ["O", 0.0185, 0.4479, 0.3847], ["O", 0.912, 0.7056, 0.4017], ["Sc", 0.654, 0.3859, 0.955], ["O", 0.1383, 0.693, 0.5798], ["O", 0.6492, 0.2151, 0.6326], ["Sc", 0.4001, 0.2159, 0.4452], ["O", 0.5067, 0.3733, 0.3947], ["O", 0.9606, 0.8118, 0.1069], ["Sc", 0.2731, 0.3913, 0.6244], ["O", 0.7493, 0.4113, 0.802], ["O", 0.6456, 0.6878, 0.7871], ["O", 0.4019, 0.1046, 0.8418], ["Sc", 0.7884, 0.8524, 0.0736], ["O", 0.0766, 0.8968, 0.3073], ["O", 0.5427, 0.0806, 0.422], ["Sc", 0.7883, 0.5908, 0.8198], ["O", 0.7103, 0.7571, 0.2052]]}, "run_times": ["r²SCAN and HSE06 on the channel's crystal in our DFT code (8 atoms): 120 s on 16 vCPUs (Intel Xeon).", "melt and quench of the insulator on the channel with PET-MAD, 10 runs (229 atoms): 1,013 to 1,483 s each on 16 vCPUs (AMD EPYC, Intel Xeon).", "r²SCAN relaxation of the stack in our DFT code, 10 runs (229 atoms): 141 to 618 s each on 16 vCPUs (AMD EPYC, Intel Xeon).", "melt, quench and vibrations of the glass with PET-MAD, on its energy's gradient, 6 runs (107 atoms): 3,267 to 3,553 s each on 4 vCPUs (AMD EPYC).", "r²SCAN relaxation of the glass in our DFT code, 6 runs (107 atoms): 120 to 359 s each on 16 vCPUs (AMD EPYC, Intel Xeon).", "levels of the glass in our DFT code, once with HSE06 and twice with dielectric-dependent PBE0, 6 runs (107 atoms): 250 to 1,252 s each on 16 vCPUs (AMD EPYC, Intel Xeon)."]}